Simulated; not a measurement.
{"formula": "Co3O4", "space_group": "Fd-3m", "property": "relaxed structure and ground state", "method": {"name": "PBE", "program": "dft", "in_general": "The crystal is relaxed with density functional theory in a plane-wave PAW code, using PBE, a GGA functional, with spin. DFT starts from a learned potential's guess (PET-MAD or PET-OMat) where that lies near the starting structure, and from the starting structure too where the guess goes far. A few collinear magnetic orders are tried wherever a moment survives, and the relaxation keeps the starting symmetry unless such an order lowers it. All this is at 0 K, for perfectly ordered crystals, without zero-point energy, spin–orbit coupling, a Hubbard U or long-range dispersion forces."}, "values": {"volume_Å3_per_atom": 9.5, "density_g_per_cm3": 6.01, "formation_energy_eV_per_atom": -1.018, "band_gap_eV": 0.35, "least_direct_gap_eV": 0.35, "magnetic_order": "antiferromagnetic", "net_spin_moment_μB_per_formula_unit": 0.0, "largest_atomic_spin_moment_μB": 2.13}, "structure": {"origin_choice": 2, "cell": {"a": 8.102}, "sites": [["Co", "8a", 0.125, 0.125, 0.125], ["Co", "16d", 0.5, 0.5, 0.5], ["O", "32e", 0.2628, 0.2628, 0.2628]], "relaxed_in": "PBE", "starting_structure": "a measured one from the Crystallography Open Database", "before_relaxation": {"space_group": "Fd-3m", "origin_choice": 2, "cell": {"a": 8.082}, "sites": [["Co", "8a", 0.125, 0.125, 0.125], ["Co", "16d", 0.5, 0.5, 0.5], ["O", "32e", 0.2627, 0.2627, 0.2627]]}}, "measured": ["Measured at 301 K: a = 8.082 Å (Physics and Chemistry of Minerals 17, 168, 1990; COD 9005887). The relaxed volume is 0.7% larger. In the measured cell, the relaxed fractional coordinates put every atom within 0.01 Å of its measured place."], "notes_on_the_results": {"notes": ["Relaxed Co₃O₄: space group Fd-3m, 14 atoms in the primitive cell, 9.50 Å³ per atom, 6.01 g/cm³", "Neighbours: Co1 has 4 O at 1.93 Å [CoO₄ tetrahedron]. Co2 has 6 O at 1.93 Å [CoO₆ octahedron, angles 84 to 96°]. O has 4 Co at 1.93 Å. The shortest Co–Co distance is 2.86 Å.", "Formation energy: −1.018 eV per atom, from ferromagnetic hcp Co (space group P6_3/mmc) and O₂ molecules.", "Magnetism: antiferromagnetic, with no net moment. Spins are opposed in all of the Co1–Co1 pairs at 3.51 Å. The spins form alternating (100) layers, 2.0 Å apart. The moments within atomic spheres, whose radii are about 0.4 of each atom's shortest bond and so grow with it, are Co1 ±2.13, O ±0.05 μB.", "This is the lowest state found from 11 collinear starts. On the structure relaxed from parallel spins, rougher runs with fewer k-points give the states these energies in meV per magnetic atom, by the share of Co1–Co1 pairs that are opposed: this order (all at 3.51 Å), −30; 3/4 at 3.51 Å, −23; half at 3.51 Å, −15.2; parallel, 0. With the full k-points, and relaxed only where that promised a gain, this state lies 30 meV per magnetic atom below parallel spins. Relaxing this order promised next to no gain, so its structure is the one to which the parallel start relaxed. The list leaves out further states, from +4.0 up. The atoms that count as magnetic here are 1/3 of the Co.", "Band gap (PBE): 0.35 eV, direct, at X."]}, "run_times": {"this_calculation": ["PBE single point, 17 runs: from 3 s (14 atoms, 5×5×5 k-mesh, light settings) to 3.4 min (14 atoms, 5×5×5 k-mesh, spin-polarised, light settings) on 4 vCPUs, summing to 9.7 min.", "PBE relaxation (14 atoms, 5×5×5 k-mesh, spin-polarised, 5 steps): 29 s on 4 vCPUs (Intel Xeon).", "PBE single point with band energies, 2 runs (14 atoms, 7×7×7 k-mesh, spin-polarised): 31 s (bands at 4 k-points) and 56 s (bands at 46 k-points) on 4 vCPUs (Intel Xeon).", "Together these used 47 vCPU-minutes."]}}